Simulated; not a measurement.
{"formula": "NaPr2(SO4)2F3", "space_group": "C2/c", "property": "band gap under pressure", "method": {"name": "r²SCAN, from cells of slightly less and more volume with the shape and atoms relaxed, at 0 K", "program": "our DFT code", "known_error": "In our tests of r²SCAN on nine mostly stiff crystals without moments, the gap's dE/d ln V was on average 1.0 eV from the measured one and its dE/dP 7 meV per GPa, though a soft crystal's error per GPa can be many times that; none of those tests used our PAW files with 4f in the core."}, "notes": ["With 4f held in the core, the band edges are those of the other electrons, and the real crystal may have a 4f level between them.", "The remaining notes are on the crystal's structure and ground state.", "Pr is calculated as trivalent, with its 4f electrons held in the core, so their moment and levels are left out. Its PAW file is pslibrary's, regenerated with an added f projector that was set by agreement with VASP.", "Pr's filled 4f level can really lie above the anions' bands, and narrow the gap greatly.", "The gap in r²SCAN is usually too narrow, unless a real 4f level lies inside it."], "values": {"gap_slope_with_pressure_meV_per_GPa": 69.2, "gap_slope_with_log_volume_eV": -6.39, "least_direct_gap_slope_with_log_volume_eV": -6.53, "hydrostatic_bulk_modulus_GPa": 92.3}, "structure": {"cell": {"a": 15.656, "b": 6.93, "c": 8.241, "beta": 115.71}, "sites": [["Na", "4e", 0, 0.1223, 0.25], ["Pr", "8f", 0.1197, 0.4086, 0.962], ["S", "8f", 0.1786, 0.0853, 0.6619], ["O", "8f", 0.1197, 0.0901, 0.1139], ["O", "8f", 0.1308, 0.2357, 0.5263], ["O", "8f", 0.1943, 0.1504, 0.8451], ["O", "8f", 0.2249, 0.4527, 0.3208], ["F", "4e", 0, 0.7886, 0.25], ["F", "8f", 0.0446, 0.4436, 0.1602]], "relaxed_in": "r²SCAN", "starting_structure": "a calculated one from the Materials Project"}, "ground_state": {"method": "r²SCAN", "program": "our DFT code", "energy_above_hull_meV_per_atom": 0, "band_gap_eV": 6.95, "magnetic_order_without_4f_moments": "none"}, "notes_on_the_results": {"notes": ["With 2% less and more volume (steps of 0.02 in ln V), and the shape and atoms relaxed, the pressure changes by +1.94 and −1.75 GPa, which is a bulk modulus of 92.3 GPa. Each 1% of volume changes a by 0.41%, b by 0.31% and c by 0.30%, and the angles too.", "The r²SCAN gap changes by +127 meV when squeezed and by −128 meV when stretched, so dE/d ln V is −6.39 eV and dE/dP is 69.2 meV per GPa.", "The least direct gap changes by +130 meV when squeezed and by −131 meV when stretched, so its dE/d ln V is −6.53 eV and its dE/dP is 70.8 meV per GPa."]}, "run_times": {"this_property": ["Our DFT code, r²SCAN relaxation in a fixed cell, 7 runs (32 atoms, 120 k-points): from 26 s (2 steps) to 51 s (6 steps) on 16 vCPUs (AMD EPYC), summing to 4.4 min.", "Our DFT code, r²SCAN single point with band energies, 3 runs (32 atoms, 30 k-points, bands at 34 k-points): 11 to 14 s each on 16 vCPUs (AMD EPYC), summing to 36 s.", "Together these used 81 vCPU-minutes."]}}